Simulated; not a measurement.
{"material": "amorphous SiO₂/largely crystalline HfO₂ with an oxide layer of 75% Y and 25% Mo", "family": "dipole layers between amorphous silica and largely crystalline hafnia", "design": {"dopant": "Y", "codopant": "Mo", "share": 25}, "added_cations_1e14_per_cm2": {"Mo": 1.81, "Y": 5.44}, "method": "Learned potentials made this structure. NEP89 quenched the two films, and PET-MAD relaxed them, and then, with every mass set to 25 u, melted the middle of the stack at 5000 K, held it at 3200 K for 4.5 ps, cooled it to 1400 K in 9 ps and then to 100 K, and relaxed it. r²SCAN at 500 eV (PAW, Γ point, dipole correction) then relaxed it for up to 12 steps, towards 0.12 eV/Å. Atoms tagged 0 stayed where the potentials put them, and those tagged 2 moved as one body. The undoped stacks' and crystalline oxides' values were calculated beforehand in the DFT code, with the same PAW files. A threshold shift is the vacuum step of a blank, which is the same stack with a layer of HfO₂, less this stack's.", "check_against_measurements": "This method missed its check: for six elements, differences between mean shifts were 0.32 V off, where 0.25 was allowed and predicting no change gives 0.44. That supports a large change's direction, and not its size. The other quantities are unchecked. No measured shift was compared for Mo. Measured with Y alone, in other stacks: −0.14 V for 0.1 nm of its oxide, and −0.22 V for 0.7 nm (Zheng et al., IEEE Transactions on Electron Devices, 2022).", "limits": "There is no silicon channel, gate metal or fixed charge, and the layer was put at the interface by hand. The potentials have no explicit long-range electrostatics. PET-MAD's energies favour large dipoles more than r²SCAN's do, so it probably exaggerates differences between layers. The slab's free faces can set its gap. The melt's height is fixed by an assumed volume for each oxide, which the added thickness mostly repeats.", "note": "This is one small glass. Its step scatters from glass to glass by 0.6 to 1.2 V, depending on the layer, so only the mean of many is a prediction. A state's shares are as the DFT code divides it among the atoms, and another division would give other shares.", "zero_of_the_shifts": "The blank only adds HfO₂ to HfO₂, which should shift nothing, yet its vacuum step lies 0.26 ± 0.05 V from that of the stack with no layer, for an unknown cause. So the zero of these shifts is unsure by about that much, and those from the blank were mostly more negative than the measured ones.", "threshold_shift_of_all_cells_V": {"mean": -0.419, "standard_error": 0.08, "cells": 128, "mean_from_the_stack_with_no_layer": -0.154}, "r2SCAN": {"vacuum_step_hafnia_less_silica_eV": -3.266, "slab_gap_eV": 1.199, "highest_filled_state_shares": {"O": 0.95, "Si": 0.05, "Hf": 0.0, "Y": 0.0, "Mo": 0.0}, "lowest_empty_state_shares": {"O": 0.38, "Si": 0.01, "Hf": 0.03, "Y": 0.02, "Mo": 0.56}, "threshold_shift_V": 1.773, "largest_force_left_eV_per_angstrom": 0.152, "dopants": {"Mo": {"effective_coordination_number": 4.1, "oxygen_bond_angstrom": 1.8, "share_of_its_oxygens_on_Si": 0.22, "share_of_its_oxygens_on_Hf": 0.22}, "Y": {"effective_coordination_number": 5.13, "oxygen_bond_angstrom": 2.26, "share_of_its_oxygens_on_Si": 0.42, "share_of_its_oxygens_on_Hf": 0.38}}, "Si_O_Si_bridges": 45, "oxygens_on_one_Si": 8, "O_O_bonds": 0}, "HSE06_on_that_structure": {"vacuum_step_hafnia_less_silica_eV": -3.432, "slab_gap_eV": 2.354}, "structure_from_the_learned_potentials": {"cell_angstrom": [10.5, 10.5, 30.0], "elements": "O Si Si O O Si Si O O Si O O Si O O O O O Si O O O O O O O O O Si O O Si O O O Si Si O O O Si O O O Si O O Si O O Si Si Si O Si O O O O Si O O Si Si Si O Si Si O O O O Hf Hf O Hf Hf O O O Hf Hf O O O O O O O O O O Hf O O O Hf Hf Hf O O O O O O Hf O Hf O O O O O O O O O Hf Hf Hf O O O Hf O O O Hf O O Hf Hf Hf O O Hf O O Hf O O Hf O Hf Y O O Y O O Y O Mo O O O O Y O Mo O O Y O O O Y", "tags": "10001011111010010011000010101010111011110000100001011100011010100010011012111211221212221212222112122111222112121122222121111112121121222211112211111111111111111111111", "positions_angstrom": [[10.12, 10.139, 10.588], [2.773, 7.508, 6.327], [5.548, 6.995, 7.131], [3.584, 1.217, 8.072], [2.926, 0.623, 10.704], [3.217, 6.475, 8.838], [0.135, 6.442, 10.363], [3.015, 4.265, 12.657], [5.24, 0.006, 9.952], [3.378, 0.334, 12.248], [8.215, 2.477, 9.547], [2.497, 7.604, 7.927], [2.477, 3.144, 13.652], [8.548, 8.969, 6.169], [0.393, 4.509, 6.906], [9.89, 8.842, 12.97], [6.854, 7.806, 7.643], [10.115, 5.268, 9.269], [4.072, 1.065, 9.611], [2.708, 9.465, 12.794], [9.142, 8.653, 8.74], [6.147, 5.694, 6.37], [2.276, 0.732, 5.94], [8.913, 0.657, 7.707], [1.252, 5.519, 11.32], [10.33, 0.14, 5.562], [9.553, 0.877, 12.875], [8.212, 4.478, 7.613], [9.259, 9.971, 12.0], [4.796, 1.503, 5.79], [8.741, 3.49, 12.041], [2.027, 4.667, 6.86], [2.963, 6.884, 10.354], [7.539, 9.778, 12.173], [4.585, 2.5, 10.08], [0.05, 9.358, 9.16], [5.214, 3.957, 9.84], [2.823, 1.622, 13.124], [5.043, 0.02, 12.401], [1.441, 7.728, 14.275], [6.69, 4.342, 7.07], [7.545, 0.778, 5.446], [4.416, 7.71, 6.175], [2.776, 3.269, 6.45], [6.432, 0.226, 11.127], [5.593, 3.934, 8.213], [2.401, 5.958, 5.892], [9.656, 5.201, 7.722], [9.346, 6.672, 7.111], [6.79, 1.747, 11.647], [8.824, 0.057, 6.174], [2.973, 5.644, 11.536], [10.321, 7.998, 14.303], [0.651, 7.898, 9.797], [1.202, 10.078, 6.267], [2.55, 5.073, 8.348], [4.798, 6.534, 8.492], [9.476, 6.531, 11.448], [4.14, 4.905, 10.559], [6.364, 1.635, 6.203], [6.596, 4.177, 10.648], [6.475, 1.238, 7.785], [7.649, 2.995, 11.009], [3.366, 1.736, 6.557], [7.773, 1.135, 8.769], [0.888, 9.844, 7.858], [2.893, 8.047, 13.584], [8.456, 7.984, 7.435], [6.737, 3.186, 5.958], [3.343, 6.73, 12.766], [7.579, 0.033, 9.908], [1.851, 8.677, 5.674], [4.667, 3.357, 20.506], [4.663, 2.189, 24.128], [8.204, 9.809, 18.879], [8.179, 3.141, 20.452], [1.188, 8.356, 20.413], [2.912, 1.041, 24.552], [8.644, 3.122, 15.081], [10.325, 1.087, 15.742], [2.91, 10.107, 23.025], [6.415, 10.105, 23.023], [1.295, 4.408, 18.771], [4.662, 3.442, 22.546], [9.874, 5.335, 17.09], [6.415, 8.732, 24.493], [9.913, 8.732, 24.504], [8.173, 8.694, 22.542], [5.634, 3.462, 15.696], [2.91, 6.294, 24.553], [8.268, 7.038, 18.736], [4.663, 0.718, 22.737], [9.91, 4.852, 23.029], [8.162, 5.97, 22.733], [6.413, 1.04, 24.551], [4.68, 10.091, 18.907], [8.202, 8.41, 20.402], [4.662, 7.44, 24.125], [2.943, 5.857, 19.006], [1.154, 8.694, 22.542], [8.165, 3.444, 22.544], [9.899, 9.82, 20.882], [6.409, 7.35, 20.532], [6.445, 9.862, 20.837], [1.161, 0.721, 22.736], [2.909, 4.853, 23.031], [4.661, 5.967, 22.738], [1.19, 3.175, 20.391], [4.719, 4.58, 18.946], [6.414, 3.482, 24.499], [1.13, 9.761, 18.924], [8.164, 0.721, 22.733], [9.901, 2.006, 20.75], [9.906, 7.291, 20.647], [1.161, 3.443, 22.549], [2.908, 8.733, 24.493], [6.412, 6.292, 24.552], [8.164, 2.188, 24.127], [6.412, 4.854, 23.028], [6.439, 5.858, 19.12], [4.663, 8.692, 22.542], [6.028, 1.749, 17.463], [2.921, 5.718, 16.944], [6.564, 0.551, 19.043], [8.062, 4.455, 18.954], [8.344, 1.846, 18.732], [9.963, 4.524, 20.773], [8.164, 7.44, 24.124], [2.912, 9.842, 20.844], [9.908, 3.48, 24.503], [9.93, 0.576, 19.292], [2.754, 0.539, 19.107], [1.159, 7.441, 24.126], [2.883, 4.587, 20.848], [9.909, 6.288, 24.554], [9.912, 10.102, 23.027], [9.912, 1.037, 24.554], [1.16, 5.968, 22.738], [4.697, 8.552, 20.345], [6.428, 4.592, 20.906], [6.3, 2.076, 20.344], [9.972, 5.79, 19.101], [2.912, 3.483, 24.504], [1.161, 2.187, 24.131], [7.486, 3.476, 16.955], [9.591, 6.506, 14.387], [6.635, 5.604, 17.057], [9.992, 4.973, 12.8], [4.744, 7.172, 18.552], [4.826, 0.694, 15.207], [6.089, 9.545, 14.202], [9.782, 8.66, 15.668], [4.55, 2.118, 16.141], [1.155, 6.943, 18.893], [7.707, 0.477, 14.997], [3.112, 3.071, 15.238], [4.103, 8.252, 14.682], [4.859, 6.826, 16.271], [0.97, 3.631, 14.158], [9.117, 1.442, 14.596], [3.43, 1.725, 17.541], [1.047, 1.755, 18.88], [8.472, 7.102, 16.336], [6.605, 8.015, 15.635], [3.034, 7.338, 20.494], [3.076, 2.06, 20.399], [1.281, 4.419, 16.374]]}, "structure_after_r2SCAN": {"cell_angstrom": [10.5, 10.5, 30.0], "elements": "O Si Si O O Si Si O O Si O O Si O O O O O Si O O O O O O O O O Si O O Si O O O Si Si O O O Si O O O Si O O Si O O Si Si Si O Si O O O O Si O O Si Si Si O Si Si O O O O Hf Hf O Hf Hf O O O Hf Hf O O O O O O O O O O Hf O O O Hf Hf Hf O O O O O O Hf O Hf O O O O O O O O O Hf Hf Hf O O O Hf O O O Hf O O Hf Hf Hf O O Hf O O Hf O O Hf O Hf Y O O Y O O Y O Mo O O O O Y O Mo O O Y O O O Y", "tags": "10001011111010010011000010101010111011110000100001011100011010100010011012111211221212221212222112122111222112121122222121111112121121222211112211111111111111111111111", "positions_angstrom": [[10.158, 10.252, 10.48], [2.773, 7.508, 6.327], [5.548, 6.995, 7.131], [3.584, 1.217, 8.072], [2.929, 0.597, 10.579], [3.217, 6.475, 8.838], [0.082, 6.466, 10.342], [2.933, 4.194, 12.498], [5.259, -0.035, 9.873], [3.385, 0.25, 12.087], [8.212, 2.46, 9.581], [2.497, 7.604, 7.927], [2.377, 3.022, 13.397], [8.548, 8.969, 6.169], [0.393, 4.509, 6.906], [10.08, 8.842, 12.715], [6.854, 7.806, 7.643], [10.115, 5.268, 9.269], [4.116, 1.058, 9.557], [2.699, 9.363, 12.514], [9.142, 8.653, 8.74], [6.147, 5.694, 6.37], [2.276, 0.732, 5.94], [8.913, 0.657, 7.707], [1.189, 5.595, 11.343], [10.33, 0.14, 5.562], [9.722, 0.886, 12.737], [8.212, 4.478, 7.613], [9.342, 10.018, 11.892], [4.796, 1.503, 5.79], [8.688, 3.274, 12.16], [2.027, 4.667, 6.86], [2.953, 6.884, 10.355], [7.627, 9.806, 12.146], [4.628, 2.477, 10.084], [0.05, 9.358, 9.16], [5.225, 3.948, 9.833], [2.8, 1.507, 12.982], [5.043, -0.055, 12.282], [1.607, 7.861, 14.255], [6.69, 4.342, 7.07], [7.545, 0.778, 5.446], [4.416, 7.71, 6.175], [2.776, 3.269, 6.45], [6.428, 0.172, 11.053], [5.593, 3.934, 8.213], [2.401, 5.958, 5.892], [9.656, 5.201, 7.722], [9.346, 6.672, 7.111], [6.719, 1.685, 11.62], [8.824, 0.057, 6.174], [2.944, 5.623, 11.482], [10.505, 8.135, 14.108], [0.631, 7.916, 9.835], [1.202, 10.078, 6.267], [2.55, 5.073, 8.348], [4.798, 6.534, 8.492], [9.338, 6.498, 11.348], [4.153, 4.906, 10.533], [6.364, 1.635, 6.203], [6.601, 4.144, 10.696], [6.475, 1.238, 7.785], [7.602, 2.916, 11.033], [3.366, 1.736, 6.557], [7.773, 1.135, 8.769], [0.888, 9.844, 7.858], [3.003, 8.065, 13.428], [8.456, 7.984, 7.435], [6.737, 3.186, 5.958], [3.373, 6.627, 12.78], [7.599, 0.006, 9.884], [1.851, 8.677, 5.674], [4.822, 3.462, 19.957], [4.858, 2.34, 23.584], [8.383, 9.943, 18.308], [8.35, 3.263, 19.918], [1.371, 8.53, 19.876], [3.107, 1.191, 24.008], [8.839, 3.736, 14.702], [10.152, 1.519, 15.531], [3.105, 10.257, 22.48], [6.61, 10.256, 22.479], [1.444, 4.564, 18.265], [4.857, 3.593, 22.002], [10.034, 5.593, 16.713], [6.61, 8.883, 23.949], [10.108, 8.882, 23.96], [8.368, 8.845, 21.997], [5.629, 3.731, 15.301], [3.105, 6.444, 24.009], [8.414, 7.181, 18.317], [4.858, 0.868, 22.193], [10.105, 5.002, 22.485], [8.357, 6.121, 22.189], [6.608, 1.191, 24.007], [4.851, 10.239, 18.379], [8.371, 8.597, 19.873], [4.857, 7.59, 23.581], [3.122, 6.006, 18.522], [1.349, 8.844, 21.997], [8.36, 3.595, 22.0], [10.086, 10.0, 20.315], [6.577, 7.51, 20.056], [6.648, 10.021, 20.295], [1.356, 0.872, 22.192], [3.104, 5.004, 22.487], [4.856, 6.118, 22.194], [1.365, 3.305, 19.858], [4.903, 4.71, 18.425], [6.609, 3.632, 23.955], [1.344, 9.91, 18.377], [8.359, 0.871, 22.188], [10.091, 2.15, 20.177], [10.09, 7.479, 20.162], [1.356, 3.593, 22.005], [3.103, 8.884, 23.948], [6.607, 6.443, 24.007], [8.359, 2.338, 23.582], [6.607, 5.004, 22.484], [6.605, 6.0, 18.658], [4.858, 8.843, 21.997], [6.216, 1.873, 16.931], [3.076, 5.868, 16.483], [6.752, 0.704, 18.477], [8.241, 4.597, 18.464], [8.501, 1.988, 18.223], [10.141, 4.662, 20.292], [8.359, 7.59, 23.58], [3.097, 9.993, 20.329], [10.103, 3.63, 23.958], [10.12, 0.73, 18.686], [2.95, 0.696, 18.639], [1.354, 7.591, 23.581], [3.071, 4.737, 20.313], [10.104, 6.439, 24.009], [10.108, 10.252, 22.482], [10.107, 1.187, 24.01], [1.355, 6.119, 22.193], [4.883, 8.689, 19.801], [6.589, 4.725, 20.387], [6.458, 2.218, 19.797], [10.146, 5.959, 18.674], [3.107, 3.633, 23.96], [1.356, 2.337, 23.587], [7.592, 3.632, 16.457], [9.845, 6.616, 14.21], [6.82, 5.756, 16.607], [9.862, 5.004, 12.705], [4.916, 7.294, 18.086], [4.79, 0.909, 14.904], [6.239, 9.84, 14.077], [9.862, 8.871, 15.382], [4.596, 2.377, 15.79], [1.339, 7.094, 18.42], [7.695, 1.198, 14.531], [3.019, 3.136, 14.975], [4.264, 8.407, 14.409], [5.019, 6.866, 15.785], [0.824, 3.411, 13.797], [9.227, 1.97, 14.157], [3.727, 2.139, 17.368], [1.258, 1.9, 18.347], [8.576, 7.278, 16.0], [6.722, 8.246, 15.403], [3.215, 7.504, 19.994], [3.205, 2.184, 20.002], [1.327, 4.725, 15.898]]}, "run_times": ["melt and quench of 2 cells with the learned potential PET-MAD, 64 runs (167 atoms): 3,238 to 5,527 s each on 4 vCPUs (AMD EPYC, Intel Xeon).", "r²SCAN relaxation, 128 runs (167 atoms): 131 to 953 s each on 16 vCPUs (AMD EPYC, Intel Xeon).", "HSE06 single point, 4 runs (167 atoms): 482 to 805 s each on 16 vCPUs (AMD EPYC, Intel Xeon)."]}